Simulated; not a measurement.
{"formula": "Y2Co2Zn", "space_group": "C2/c", "property": "magnetic ground state among collinear orders", "method": {"name": "r²SCAN", "program": "dft", "known_error": "On metals of V to Ni other than oxides and halides in our tests, it told rightly whether a magnet has a net moment or is an antiferromagnet in 82 of 96, made strong magnets' net moments 14% too large on average, and gave moments to 13 of 22 that have no magnetic order. Its competing phases and elements may have used any of our builds. Put on one zero, their energies agreed within 0.13 meV per atom in nine of ten, but about one magnetic run in fifty ended in another state."}, "notes": ["The moments are spins alone, and a site's is that within a sphere whose radius is about 0.4 of its atom's shortest bond.", "r²SCAN puts the magnetic metals Cr, Fe and Co too low in energy beside many of their compounds, so one that has been made can seem unstable, most of all where that element is among its competing phases.", "Plain r²SCAN's moments in the antiferromagnetic metals that we tested were about right where the measured ones are large, but 1 to 2 μB too high where those are about 2 μB or less. Plain r²SCAN also gives moments, small or large, to many metals that have no magnetic order."], "caution": "Some of these results are doubtful; see the notes after them.", "structure": {"cell": {"a": 9.495, "b": 5.38, "c": 7.509, "beta": 103.94}, "sites": [["Y", "8f", 0.1461, 0.1476, 0.1453], ["Co", "8f", 0.1478, 0.3481, 0.5056], ["Zn", "4e", 0, 0.628, 0.25]], "relaxed_in": "r²SCAN", "starting_structure": "a calculated one from the Alexandria database"}, "values": {"magnetic_order": "antiferromagnetic", "kind_of_order_is_decided_in_this_method": true, "net_moment_μB_per_formula_unit": 0.0, "site_moments_μB": {"Y": [0.1, -0.1], "Co": [1.12, -1.12]}, "list_of_orders": [{"order": "spins opposed in none of the Co–Co pairs at 2.25 Å, all at 3.14 Å, none at 4.11 Å, all at 4.61 Å and all at 4.63 Å", "energy_meV_per_magnetic_atom": -19.3}, {"order": "the ground state's order (spins opposed in none of the Co–Co pairs at 2.25 Å, none at 3.14 Å, all at 4.11 Å, all at 4.61 Å and none at 4.63 Å)", "energy_meV_per_magnetic_atom": -17.3}, {"order": "spins opposed in none of the Co–Co pairs at 2.25 Å, all at 3.14 Å, all at 4.11 Å, none at 4.61 Å and all at 4.63 Å", "energy_meV_per_magnetic_atom": -15.0}, {"order": "parallel spins", "energy_meV_per_magnetic_atom": 0}, {"order": "spins opposed in all of the Co–Co pairs at 2.25 Å, all at 3.14 Å, all at 4.11 Å, all at 4.61 Å and all at 4.63 Å (0.6 μB on Co)", "energy_meV_per_magnetic_atom": 46}]}, "ground_state": {"method": "r²SCAN", "program": "dft", "energy_above_hull_meV_per_atom": 86}, "notes_on_the_results": {"notes": ["By their coarse meshes of k-points, the list's energies can be several meV off.", "Another structure of this formula, one from Alexandria in space group Immm, lies 31 meV per atom below the crystal.", "Spins are parallel out to 3.23 Å, and opposed in all of the Co–Co pairs at 4.09 Å and in all at 4.17 Å. The spins form alternating (001) layers, 3.6 Å apart.", "This is the lowest state found from 11 collinear starts. The list's distances and energies, per Co, are from rougher runs with fewer k-points, on the structure relaxed from parallel spins. With the two compared states relaxed and with the full k-points, this state lies 25 meV per Co below parallel spins. The order that is lowest in the list ends 1.3 meV per Co above this one. The list leaves out further states, from +18.1 up."]}}